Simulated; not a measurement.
{"formula": "NaBaZr2F11", "space_group": "I4_1/a", "property": "relaxed structure and formation energy", "method": {"name": "r²SCAN", "program": "dft", "known_error": "On oxides and halides in our tests, it missed measured formation enthalpies by 0.07 eV per atom and volumes by 1% on average. Its competing phases and elements may have used any of our builds. Put on one zero, their energies agreed within 0.13 meV per atom in nine of ten, but about one magnetic run in fifty ended in another state."}, "notes": ["A learned potential took the relaxation's first steps, and DFT finished it. No distortion of lower symmetry was looked for, except any that an order of spins or orbitals brings, so the crystal may be unstable against one.", "The hull is built from a list of measured and predicted phases of these elements, in the same method. Most of those were relaxed by a learned potential and then loosely by DFT, which in a few left the potential's cell as it was.", "In our tests the cohesive energies of 22 transition metals missed by 0.4 eV per atom on average, and a compound carries its elements' errors in proportion.", "A label such as F1 counts that element's sites, in the structure's order.", "The formation energy is relative to bcc Na, bcc Ba, ω-Zr (lower in r²SCAN than its usual form) and F₂ molecules.", "Our list of phases has no other structure of this formula, so none was compared.", "The gap of a halide in r²SCAN is typically 25 to 35% too narrow, by our tests."], "structure": {"origin_choice": 2, "cell": {"a": 8.233, "c": 23.578}, "sites": [["Na", "8e", 0, 0.25, 0.0105], ["Ba", "8e", 0, 0.25, 0.5364], ["Zr", "16f", 0.1395, 0.0357, 0.8747], ["F", "8e", 0, 0.25, 0.3769], ["F", "16f", 0.0693, 0.0462, 0.0759], ["F", "16f", 0.0724, 0.0377, 0.1766], ["F", "16f", 0.1142, 0.4393, 0.4533], ["F", "16f", 0.1114, 0.4316, 0.2984], ["F", "16f", 0.1162, 0.442, 0.6252]], "relaxed_in": "r²SCAN", "before_relaxation": {"source": "a measured one from the Crystallography Open Database", "space_group": "I4_1/a", "origin_choice": 2, "cell": {"a": 8.223, "c": 23.61}, "sites": [["Na", "8e", 0, 0.25, 0.0093], ["Ba", "8e", 0, 0.25, 0.5359], ["Zr", "16f", 0.1391, 0.0354, 0.8747], ["F", "8e", 0, 0.25, 0.3771], ["F", "16f", 0.0667, 0.0462, 0.0768], ["F", "16f", 0.071, 0.04, 0.1773], ["F", "16f", 0.112, 0.438, 0.4538], ["F", "16f", 0.116, 0.431, 0.2989], ["F", "16f", 0.1164, 0.4429, 0.6251]]}}, "values": {"formation_energy_eV_per_atom": -4.006, "energy_above_hull_meV_per_atom": 0, "cohesive_energy_eV_per_atom": 5.62, "band_gap_eV": 6.67, "gap_is_direct": true, "least_direct_gap_eV": 6.67, "density_g_per_cm3": 4.59, "volume_Å3_per_atom": 13.32, "magnetic_order": "none", "dimensions_of_bonding": 3, "is_polar": false, "nearest_neighbours_Å": {"Zr–F": 2.02, "Na–F": 2.24, "Ba–F": 2.67}, "neighbours": {"Na": "6 F (2 at 2.24, 2 at 2.35 and 2 at 2.37 Å) [distorted NaF₆ trigonal prism]", "Ba": "10 F at 2.67 to 2.79 Å [2 more F at 3.56 Å]", "Zr": "8 F at 2.02 to 2.22 Å [ZrF₈ square antiprism]", "F1": "2 Zr at 2.11 Å (178° apart)", "F2 and F3": "2 Zr at 2.18 to 2.22 Å and 1 Na at 2.35 to 2.37 Å", "F4 and F6": "1 Zr at 2.02 to 2.06 Å and 2 Ba at 2.67 to 2.79 Å", "F5": "1 Zr at 2.03 Å, 1 Na at 2.24 Å and 1 Ba at 2.79 Å"}, "shortest_distances_of_other_pairs_Å": {"Zr–Zr": 3.7, "Na–Zr": 3.76}, "lowest_mixture_of_other_formulas": [{"formula": "BaZrF6", "space_group": "P2_1/c", "share_of_atoms": 0.533, "formation_energy_eV_per_atom": -4.173, "structure_is_from": "the Materials Project"}, {"formula": "Na7Zr6F31", "space_group": "R3", "share_of_atoms": 0.419, "formation_energy_eV_per_atom": -3.775, "structure_is_from": "the Materials Project"}, {"formula": "ZrF4", "space_group": "P2_1/c", "share_of_atoms": 0.048, "formation_energy_eV_per_atom": -4.045, "structure_is_from": "the Materials Project"}], "energy_above_that_mixture_meV_per_atom": -6}, "measured": ["Measured at 293 K: a = 8.223 Å and c = 23.610 Å (Laval and Abaouz, Journal of Solid State Chemistry, 1992; COD 1545878). The relaxed volume is 0.1% larger. In the measured cell, the relaxed fractional coordinates put every atom within 0.04 Å of its measured place.", "Measured: volume 13.30 Å³/atom (293 K, diffraction)."], "notes_on_the_results": {"notes": ["Through its 6 F, Na shares edges with 4 Zr, and corners with 2 Ba and 2 Zr. Through its 10 F, Ba shares a face with 1 Ba, edges with 2 Ba and 4 Zr, and corners with 2 Na and 2 Zr. Through its 8 F, Zr shares edges with 2 Na, 2 Ba and 2 Zr, and corners with 1 Na, 1 Ba and 1 Zr.", "The relaxed crystal is itself among the listed phases, one from the Materials Project, and the Materials Project or the COD lists a sample in its space group.", "No moments survive from a start with parallel spins.", "The band gap is direct, at Γ."]}, "run_times": {"relaxation_and_ground_state": ["The learned potential PET-MAD, first guess at the structure, which DFT may not use (60 atoms): 17 s on 4 vCPUs (AMD EPYC).", "r²SCAN single point, 2 runs (60 atoms): 17 s (16 k-points, spin-polarised) and 20 s (75 k-points) on 16 vCPUs (AMD EPYC).", "r²SCAN relaxation (60 atoms, 16 k-points, 5 steps): 18 s on 16 vCPUs (AMD EPYC).", "r²SCAN single point with band energies, 2 runs (60 atoms, 16 k-points): 12 s (bands at 3 k-points) and 38 s (bands at 37 k-points) on 16 vCPUs (AMD EPYC).", "Together these used 29 vCPU-minutes."]}}